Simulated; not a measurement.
{"material": "amorphous Y₂O₃", "defect": "interstitial O", "method": "These results are calculated by density functional theory, in the hybrid HSE06 unless a key names another functional. The film is modelled by 6 periodic cells, with no surface, which were chosen from 12 for a low energy and a wide gap. First the learned potential PET-MAD-S 1.6 quenched them from the melt at about 600 K/ps, with springs to keep hot anions from pairing. r²SCAN then aged each by keeping whichever of over 100 local disturbances lowered it, and r²SCAN+rVV10 relaxed it to zero stress. Plain r²SCAN then relaxed its atoms once more. Each site is a random hollow of a cell. The film only relaxes about the defect, and isn't melted or annealed with it. The search can move the defect by a bond or more, and to another place at each charge. Our plane-wave PAW DFT code relaxed each charge at fixed volume and spin, first in r²SCAN (500 eV) from distorted starts and from the neighbouring charges' structures, and then in HSE06 (450 eV) from the best of those, at the k-point (¼, ¼, ¼), with Γ too for the band edges. Spin–orbit coupling and zero-point motion are left out. Charged cells have Kumagai and Oba's correction, and vertical levels that of Gake et al., both in our own code, with the film's dielectric constants from perturbation theory in r²SCAN, at Γ in one to three of its cells.", "known_error": "In our tests, mostly on vacancies, H and main-group guests in oxides and nitrides, a site's thermodynamic level in HSE06 moved by 0.05 eV in VASP at the same structures (root mean square), by 0.2 in a cell four times as large, and by 0.2 with 60% more starts, which moved a mean of six sites by 0.1. Most hardly moved, and a few by 1 eV or more. Those starts moved HSE06's vertical levels by 0.4 eV, and formation energies in both HSE06 and r²SCAN by 0.2, apart from two sites in Si₃N₄. Where we compared them, HSE06's gaps of such cells lay from about 1.5 eV under measured ones (SiO₂ and AlN) to about 1 over (Nb₂O₅), so whether a level near an edge is in a real film's gap isn't settled.", "check_against_measurements": "In HSE06, eleven vertical levels in amorphous oxides were 0.9 eV from measured absorption, photoemission and detrapping energies (root mean square), which misses our bar of 0.6, though an absorption also has the attraction that these leave out. The error in a change was 1.2 eV, against 2.1 for predicting none. HSE06's thermodynamic levels in two silicate glasses failed against redox potentials in melts: under 80% of pairs were in order, and changes were worse than predicting none. A melt compensates each charge and these cells don't, and the errors follow the defect's charge, by about 1 eV for each unit.", "definitions": "A level is the Fermi level at which two relaxed charges are equal in energy, whatever barrier lies between them. A vertical level keeps the atoms of its first charge, and has no attraction between electron and hole. Each method's edges are its own highest filled and lowest empty levels of the same cell with nothing added. They can be tail states, and they and the film's own traps can lie on the miscoordinated atoms that a fast quench leaves. U is the level at which a charge gains an electron less that at which it loses one. It is given only at sites where every carrier is on or beside the defect, so its mean needn't be the difference of the mean levels. A carrier counts as spread if under about half of it lies in a sphere of 15 atoms' volume. So small a cell can't hold a shallow, hydrogen-like state. A state with no unpaired electron is spin-restricted. Each method has its own state of each charge, which is the lowest that it found, except that one with a spread carrier has to be 0.7 eV lower to count, and one with a carrier trapped elsewhere 0.5 eV. Charges that weren't tried can be lower, as the film itself can trap further carriers. A bond is any contact within 0.45 Å of the covalent radii's sum that no third atom bridges at over 80°. Formation energies have the Fermi level at the method's own valence edge, and exchange atoms with O₂ molecules. They leave out what the glass itself gained, where undoing the defect shows a gain. An atom's spin or share is that in its Voronoi cell.", "charges_tried": ["+1", "0", "−1", "−2"], "site": "2 of 6", "place_angstrom": [6.98, 4.05, 8.21], "the_host_cells_atoms_by_number_of_bonds_in_r2scan": {"O": {"3": 4, "4": 47, "5": 11, "6": 1}, "Y": {"5": 3, "6": 27, "7": 12}}, "structure_before_relaxing_made_from_the_r2scan_host": {"lattice_angstrom": [[11.455, 0.092, 0.089], [0.092, 11.572, -0.126], [0.09, -0.124, 11.455]], "positions_angstrom": {"O1": [4.15, 7.59, 1.45], "O2": [3.32, 0.15, 6.39], "O3": [8.5, 4.75, 6.51], "O4": [3.83, 10.41, 1.2], "O5": [8.92, -0.12, 9.25], "O6": [6.04, 8.79, 7.03], "O7": [9.26, 0.54, 0.74], "O8": [3.21, 8.21, 4.24], "O9": [7.37, 13.41, 3.68], "O10": [1.26, 9.61, 11.35], "O11": [6.5, 11.57, 6.21], "O12": [5.16, 11.05, 3.72], "O13": [8.3, 5.73, 9.24], "O14": [3.01, 2.7, 5.67], "O15": [9.29, 10.28, 6.3], "O16": [1.17, 6.9, 1.52], "O17": [6.45, 7.54, 3.89], "O18": [9.6, 9.3, 11.13], "O19": [0.4, 8.62, 5.49], "O20": [8.01, 2.88, 9.54], "O21": [9.29, 7.41, 6.0], "O22": [3.98, 9.68, 9.86], "O23": [5.86, 2.96, 6.08], "O24": [5.26, 3.22, 8.71], "O25": [3.63, 4.9, 2.21], "O26": [6.92, 2.19, 1.05], "O27": [11.32, 3.53, 6.54], "O28": [2.97, 9.13, 7.36], "O29": [8.6, 8.38, 8.49], "O30": [8.04, 9.95, 3.77], "O31": [5.69, 5.8, 7.68], "O32": [11.65, 6.33, 7.05], "O33": [6.07, 7.44, 9.97], "O34": [3.59, 5.32, 4.93], "O35": [9.76, 6.69, 3.42], "O36": [2.46, 3.6, 8.33], "O37": [0.7, 0.8, 0.2], "O38": [7.3, 8.3, 1.05], "O39": [4.67, 4.47, 11.12], "O40": [4.44, 2.32, 3.11], "O41": [-0.59, 4.27, 9.55], "O42": [10.25, 3.59, 0.99], "O43": [6.17, 0.18, 9.04], "O44": [7.22, 5.12, 11.94], "O45": [0.8, 5.19, 4.1], "O46": [1.7, 10.59, 3.31], "O47": [2.89, 6.92, 9.91], "O48": [2.9, 0.8, 9.14], "O49": [0.15, 7.43, 9.55], "O50": [6.61, 10.89, 0.46], "O51": [6.46, 4.93, 3.2], "O52": [9.55, 3.8, 3.85], "O53": [9.9, 0.8, 3.59], "O54": [0.5, 0.48, 5.97], "O55": [8.9, 1.73, 6.65], "O56": [0.16, 10.06, 8.44], "O57": [1.88, 4.11, 11.0], "O58": [9.65, 6.49, 0.62], "O59": [10.59, 9.57, 2.28], "O60": [4.03, 1.57, 0.29], "O61": [0.95, 2.18, 3.07], "O62": [2.92, 6.2, 7.37], "O63": [-0.2, 1.56, 8.88], "Y64": [9.75, 3.48, 7.99], "Y65": [6.03, 9.42, 4.78], "Y66": [4.6, 6.49, 3.45], "Y67": [7.4, 3.78, 4.8], "Y68": [0.33, 2.67, 10.79], "Y69": [7.76, 6.56, 2.3], "Y70": [6.23, 4.97, 9.73], "Y71": [1.9, -1.37, 5.56], "Y72": [1.86, 8.81, 9.34], "Y73": [5.47, 3.79, 1.54], "Y74": [1.27, 5.49, 8.82], "Y75": [7.63, 10.21, 7.83], "Y76": [5.14, 0.53, 1.92], "Y77": [10.67, 8.26, 7.6], "Y78": [8.28, 7.58, 10.51], "Y79": [7.5, 0.82, 10.76], "Y80": [4.35, 10.89, 8.0], "Y81": [6.79, 1.95, 7.79], "Y82": [10.51, 11.75, 7.42], "Y83": [4.1, 4.32, 6.89], "Y84": [-0.35, 5.28, 2.22], "Y85": [9.95, 8.81, 4.38], "Y86": [8.99, 4.65, -0.48], "Y87": [1.83, 1.78, 7.3], "Y88": [1.93, 6.74, 5.53], "Y89": [11.24, 8.05, 11.92], "Y90": [11.06, 2.31, 4.8], "Y91": [4.47, 7.55, 8.27], "Y92": [2.95, 5.94, 0.39], "Y93": [11.67, 0.2, 2.39], "Y94": [2.51, 8.91, 2.22], "Y95": [10.78, 11.05, 10.46], "Y96": [3.64, 2.83, 10.08], "Y97": [8.29, 11.86, 4.87], "Y98": [7.64, 6.74, 7.28], "Y99": [2.63, 3.6, 3.69], "Y100": [5.28, 8.99, 0.15], "Y101": [8.83, 2.24, 2.2], "Y102": [10.34, 5.51, 5.44], "Y103": [4.73, 1.3, 5.06], "Y104": [2.81, -0.21, 11.18], "Y105": [8.48, 10.14, 1.53], "O106": [6.98, 4.05, 8.21]}}, "gap_in_hse06_ev": 5.22, "gap_in_r2scan_ev": 4.22, "levels": [{"charges": "+1/0", "above_valence_edge_in_hse06_ev": 0.8, "below_conduction_edge_in_hse06_ev": 4.42, "above_valence_edge_in_r2scan_ev": 0.15, "notes_on_hse06": ["Here a carrier lies mainly on the film's atoms beyond the defect's first neighbours at charge +1, in a trap that the film has anyway or that the defect made, or the defect has moved."]}, {"charges": "0/−1", "above_valence_edge_in_hse06_ev": 2.14, "below_conduction_edge_in_hse06_ev": 3.08, "above_valence_edge_in_r2scan_ev": 1.14}, {"charges": "−1/−2", "above_valence_edge_in_hse06_ev": 0.76, "below_conduction_edge_in_hse06_ev": 4.46, "above_valence_edge_in_r2scan_ev": 0.1}, {"charges": "0/−2", "above_valence_edge_in_hse06_ev": 1.45, "below_conduction_edge_in_hse06_ev": 3.77, "above_valence_edge_in_r2scan_ev": 0.62}], "vertical_levels": [{"from_charge": "−1", "to_charge": "−2", "above_valence_edge_in_hse06_ev": 3.45, "below_conduction_edge_in_hse06_ev": 1.77}], "u_by_charge_in_hse06_ev": {"−1": -1.38}, "gained_by_the_glass_itself_in_r2scan_ev": 0.02, "states_in_hse06": [{"charge": "+1", "unpaired_electrons": 1, "carriers": "some trapped elsewhere in the film", "lowest_of_the_charges_tried_at_fermi_levels": "below 0.80 eV", "formation_energy_in_hse06_ev": -0.74, "formation_energy_in_r2scan_ev": -0.23, "correction_included_in_hse06_ev": 0.16, "bonds_of_the_added_O": "O at 1.46, Y at 2.37, Y at 2.38, Y at 2.43, Y at 2.59 Å", "O_atoms_that_moved_over_1.2_angstrom_and_may_have_moved_the_defect": 1, "new_bonds_between_anions": ["O60–O106 at 1.46 Å"], "atoms_with_most_spin": [{"atom": "O27", "spin": 0.56, "from_the_added_atom_angstrom": 7.8, "bonds": "Y at 2.22, Y at 2.23, Y at 2.42 Å"}, {"atom": "O32", "spin": 0.41, "from_the_added_atom_angstrom": 8.2, "bonds": "Y at 2.25, Y at 2.36, Y at 2.43, Y at 2.45 Å"}], "other_minima": [{"uncorrected_energy_over_this_in_hse06_ev": 0.66, "unpaired_electrons": 1, "carriers": "on or beside the defect"}], "unpaired_electrons_tried_in_either_method": [1, 3], "starts": {"HSE06": 3, "r²SCAN": 31}, "largest_force_ev_per_angstrom": 0.02, "relaxed_positions_of_atoms_that_moved_over_0.15_angstrom": {"O3": [8.31, 4.94, 6.33], "O8": [3.08, 8.04, 4.23], "O9": [7.5, 13.4, 3.54], "O10": [1.18, 9.61, 11.16], "O20": [7.9, 2.99, 9.42], "O21": [9.21, 7.55, 5.95], "O26": [7.58, 2.84, 0.74], "O27": [11.15, 3.87, 6.61], "O32": [11.46, 6.07, 7.04], "O41": [-0.69, 4.14, 9.61], "O42": [10.41, 3.65, 1.06], "O44": [7.2, 5.43, 11.81], "O46": [1.72, 10.49, 3.43], "O48": [3.11, 0.75, 9.22], "O50": [6.58, 11.02, 0.6], "O53": [10.1, 0.92, 3.75], "O54": [0.53, 0.63, 6.06], "O55": [8.9, 1.91, 6.71], "O60": [3.69, 1.61, 0.49], "O61": [1.08, 2.15, 3.14], "O63": [0.11, 1.31, 9.07], "Y64": [9.43, 3.91, 8.01], "Y65": [6.21, 9.49, 4.81], "Y73": [5.65, 3.88, 1.43], "Y76": [4.97, 0.39, 2.03], "Y80": [4.45, 10.78, 8.05], "Y82": [10.52, 11.92, 7.51], "Y86": [8.89, 4.48, -0.33], "Y87": [1.97, 1.61, 7.44], "Y88": [1.87, 6.58, 5.47], "Y90": [11.24, 2.5, 4.86], "Y93": [11.77, 0.22, 2.53], "Y97": [8.42, 11.97, 4.89], "Y98": [7.53, 6.88, 7.22], "Y99": [2.78, 3.55, 3.64], "Y101": [9.05, 2.28, 2.24], "Y102": [10.14, 5.63, 5.28], "Y104": [2.69, -0.35, 11.12], "O106": [5.18, 1.8, 11.67]}}, {"charge": "0", "unpaired_electrons": 0, "carriers": "on or beside the defect", "lowest_of_the_charges_tried_at_fermi_levels": "above 0.80 eV and below 1.45 eV", "formation_energy_in_hse06_ev": 0.06, "formation_energy_in_r2scan_ev": -0.08, "bonds_of_the_added_O": "O at 1.46, Y at 2.37, Y at 2.38, Y at 2.45, Y at 2.59 Å", "O_atoms_that_moved_over_1.2_angstrom_and_may_have_moved_the_defect": 1, "new_bonds_between_anions": ["O60–O106 at 1.46 Å"], "other_minima": [{"uncorrected_energy_over_this_in_hse06_ev": 1.2, "unpaired_electrons": 2, "carriers": "some trapped elsewhere in the film"}], "unpaired_electrons_tried_in_either_method": [0, 2], "starts": {"HSE06": 3, "r²SCAN": 37}, "largest_force_ev_per_angstrom": 0.015, "relaxed_positions_of_atoms_that_moved_over_0.15_angstrom": {"O9": [7.49, 13.41, 3.56], "O10": [1.2, 9.6, 11.2], "O26": [7.57, 2.83, 0.76], "O27": [11.21, 3.63, 6.61], "O42": [10.4, 3.65, 1.05], "O44": [7.2, 5.41, 11.84], "O50": [6.58, 11.01, 0.62], "O53": [10.04, 0.83, 3.71], "O60": [3.69, 1.61, 0.48], "O63": [-0.02, 1.41, 9.01], "Y64": [9.57, 3.69, 8.0], "Y73": [5.64, 3.86, 1.46], "Y76": [4.95, 0.39, 2.03], "Y86": [8.88, 4.48, -0.34], "Y90": [11.16, 2.39, 4.88], "Y101": [9.04, 2.27, 2.24], "Y104": [2.68, -0.34, 11.12], "O106": [5.18, 1.79, 11.67]}}, {"charge": "−1", "unpaired_electrons": 1, "carriers": "on or beside the defect", "formation_energy_in_hse06_ev": 2.2, "formation_energy_in_r2scan_ev": 1.06, "correction_included_in_hse06_ev": 0.01, "bonds_of_the_added_O": "Y at 2.29, Y at 2.30, Y at 2.33, Y at 2.39 Å", "O_atoms_that_moved_over_1.2_angstrom_and_may_have_moved_the_defect": 1, "atoms_with_most_spin": [{"atom": "O60", "spin": 0.59, "from_the_added_atom_angstrom": 2.2, "bonds": "Y at 2.19, Y at 2.32, Y at 2.36 Å"}, {"atom": "O106", "spin": 0.38}], "other_minima": [{"uncorrected_energy_over_this_in_hse06_ev": -0.29, "unpaired_electrons": 1, "carriers": "some trapped elsewhere in the film"}], "unpaired_electrons_tried_in_either_method": [1], "starts": {"HSE06": 2, "r²SCAN": 32}, "largest_force_ev_per_angstrom": 0.015, "relaxed_positions_of_atoms_that_moved_over_0.15_angstrom": {"O3": [8.44, 4.87, 6.4], "O4": [3.66, 10.36, 1.11], "O9": [7.55, 13.45, 3.55], "O10": [1.14, 9.59, 11.2], "O20": [7.9, 2.96, 9.41], "O26": [7.68, 2.94, 0.77], "O27": [11.19, 3.67, 6.6], "O37": [0.53, 0.75, 0.29], "O42": [10.47, 3.66, 1.05], "O44": [7.22, 5.46, 11.78], "O50": [6.5, 11.0, 0.6], "O53": [10.07, 0.83, 3.72], "O60": [3.18, 1.63, 0.59], "O63": [0.03, 1.42, 8.98], "Y64": [9.56, 3.72, 8.0], "Y73": [5.65, 3.83, 1.42], "Y76": [4.79, 0.5, 1.89], "Y79": [7.38, 0.98, 10.89], "Y86": [8.94, 4.52, -0.33], "Y87": [1.93, 1.69, 7.42], "Y90": [11.18, 2.39, 4.9], "Y93": [11.76, 0.21, 2.51], "Y101": [9.1, 2.29, 2.23], "Y104": [2.58, -0.33, 11.08], "O106": [5.37, 1.84, 11.61]}}, {"charge": "−2", "unpaired_electrons": 0, "lowest_of_the_charges_tried_at_fermi_levels": "above 1.45 eV", "formation_energy_in_hse06_ev": 2.96, "formation_energy_in_r2scan_ev": 1.16, "correction_included_in_hse06_ev": 0.16, "bonds_of_the_added_O": "Y at 2.17, Y at 2.26, Y at 2.27, Y at 2.27 Å", "O_atoms_that_moved_over_1.2_angstrom_and_may_have_moved_the_defect": 3, "other_minima": [{"uncorrected_energy_over_this_in_hse06_ev": 0.75, "unpaired_electrons": 0}], "unpaired_electrons_tried_in_either_method": [0], "starts": {"HSE06": 2, "r²SCAN": 15}, "largest_force_ev_per_angstrom": 0.011, "relaxed_positions_of_atoms_that_moved_over_0.15_angstrom": {"O1": [4.07, 7.78, 1.52], "O2": [3.35, -0.04, 6.47], "O3": [8.38, 5.02, 6.28], "O4": [2.69, 10.91, 1.5], "O5": [8.9, 0.11, 9.25], "O7": [8.62, 0.42, 0.82], "O8": [3.23, 7.96, 4.33], "O9": [7.64, 13.42, 3.47], "O10": [0.76, 9.81, 10.98], "O12": [4.96, 10.97, 3.63], "O13": [8.32, 5.76, 9.08], "O14": [3.01, 2.67, 5.82], "O15": [9.43, 10.57, 6.39], "O16": [1.18, 7.3, 1.58], "O18": [9.31, 9.28, 11.1], "O19": [0.37, 8.06, 5.6], "O20": [7.91, 3.12, 9.32], "O21": [9.15, 7.66, 5.86], "O22": [3.71, 9.8, 10.08], "O25": [3.81, 4.93, 2.19], "O26": [7.73, 2.93, 0.71], "O27": [11.32, 2.78, 7.22], "O28": [3.05, 8.99, 7.49], "O32": [11.12, 5.8, 7.24], "O33": [5.97, 7.57, 9.88], "O34": [3.77, 5.23, 4.96], "O35": [9.88, 6.88, 3.28], "O36": [2.39, 3.52, 8.75], "O37": [-0.26, 1.01, 0.85], "O38": [7.11, 8.28, 1.0], "O41": [-0.65, 4.01, 9.68], "O42": [10.37, 3.78, 1.19], "O44": [7.17, 5.42, 11.74], "O46": [1.0, 9.99, 3.81], "O48": [3.19, 0.77, 9.13], "O50": [6.11, 10.89, 0.61], "O51": [6.63, 4.98, 3.12], "O52": [9.69, 3.84, 4.09], "O53": [10.21, 0.88, 3.83], "O54": [0.62, 0.44, 6.11], "O55": [8.8, 1.98, 6.58], "O56": [0.37, 9.86, 7.86], "O57": [1.33, 4.74, 11.62], "O59": [10.28, 9.6, 2.13], "O60": [2.36, 1.97, 0.23], "O61": [1.25, 2.1, 3.44], "O62": [2.73, 5.99, 7.41], "O63": [0.35, 0.85, 9.56], "Y64": [9.61, 4.0, 7.93], "Y68": [0.51, 2.71, 11.13], "Y70": [6.31, 4.88, 9.59], "Y71": [1.58, -1.52, 6.08], "Y73": [5.75, 3.88, 1.36], "Y74": [1.1, 5.38, 8.96], "Y75": [7.76, 10.3, 7.81], "Y76": [4.47, 0.52, 1.87], "Y77": [10.58, 8.12, 7.59], "Y78": [8.16, 7.49, 10.49], "Y79": [7.13, 0.98, 10.96], "Y80": [4.42, 10.75, 8.11], "Y82": [10.61, 12.07, 7.61], "Y84": [-0.1, 5.44, 2.0], "Y85": [10.2, 9.02, 4.25], "Y86": [8.93, 4.49, -0.34], "Y87": [1.93, 1.7, 7.5], "Y88": [1.97, 6.53, 5.47], "Y89": [11.05, 8.2, 11.92], "Y90": [11.19, 2.44, 5.04], "Y91": [4.35, 7.4, 8.28], "Y93": [12.08, 0.29, 2.75], "Y94": [2.4, 8.88, 2.54], "Y95": [10.4, 11.22, 10.77], "Y96": [3.84, 2.66, 10.21], "Y97": [8.46, 11.98, 4.86], "Y98": [7.54, 6.91, 7.15], "Y99": [2.82, 3.6, 3.71], "Y100": [5.15, 8.96, 0.05], "Y101": [9.24, 2.13, 2.14], "Y102": [10.18, 5.81, 5.19], "Y103": [4.69, 1.16, 5.14], "Y104": [2.14, -0.1, 10.91], "Y105": [8.14, 10.11, 1.58], "O106": [5.3, 1.85, 11.74]}}]}